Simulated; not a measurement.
{"series": "Ions by the loss of Cl from SiClBr2X, in the gas", "what_changes": "the ligand X", "about": "These values are gathered from the members' own records, and the series may have further members that aren't given here. A pair of members is compared in the methods that have both. The methods disagree on it if two put it in opposite orders, each by more than any stated margin, and it's otherwise too close to tell if one is within that margin. Signs are counted likewise. A percentage is null where the mean size is within the margin. Agreement between methods doesn't show that they're right.", "quantities": [{"quantity": "the threshold at 0 K of dissociative attachment, with the electron on what is lost, in eV", "methods_and_checks": ["A threshold is the least energy that an electron has to bring for the parts at rest, with no barrier or resonance calculated, and a negative one means that the step gives out energy. Single points in PySCF, in a triple-zeta basis with diffuse functions (quadruple zeta for CCSD(T)), on ωB97X-D3(BJ) structures, with a shared spin–orbit shift and, unless the value is vertical, zero-point energy. A member may never have been made. Each ion has the lowest form that any start reached. Other isomers weren't searched for, and may lie lower. Thresholds of attachment aren't checked against measurements."], "members": [{"member": "e⁻ + SiHClBr2 → SiHBr2 + Cl⁻ (X = H)", "ωB97M-V": 1.09, "PBE0-D3(BJ)": 0.98, "r²SCAN-D4": 0.92, "B2GP-PLYP-D3(BJ)": 1.03, "CCSD(T)": 1.09}, {"member": "e⁻ + SiFClBr2 → SiFBr2 + Cl⁻ (X = F)", "ωB97M-V": 1.16, "PBE0-D3(BJ)": 1.04, "r²SCAN-D4": 0.98, "B2GP-PLYP-D3(BJ)": 1.09, "CCSD(T)": 1.17}, {"member": "e⁻ + SiClBr2I → SiBr2I + Cl⁻ (X = I)", "ωB97M-V": 0.91, "PBE0-D3(BJ)": 0.79, "r²SCAN-D4": 0.71, "B2GP-PLYP-D3(BJ)": 0.84, "CCSD(T)": 0.9}], "agreement": {"margin": 0.05, "all methods": {"on_each_member's_sign": {"agree": 3, "disagree": 0}, "on_each_pair's_order": {"agree": 3, "disagree": 0}}, "PBE0-D3(BJ) against ωB97M-V": {"on_each_member's_sign": {"agree": 3, "disagree": 0}, "on_each_pair's_order": {"agree": 3, "disagree": 0}, "mean_difference": -0.117, "mean_absolute_difference_as_percent_of_the_mean_size": 11.1, "mean_absolute_difference_in_changes_between_members_as_percent_of_their_mean_size": 4.0}, "r²SCAN-D4 against ωB97M-V": {"on_each_member's_sign": {"agree": 3, "disagree": 0}, "on_each_pair's_order": {"agree": 3, "disagree": 0}, "mean_difference": -0.183, "mean_absolute_difference_as_percent_of_the_mean_size": 17.4, "mean_absolute_difference_in_changes_between_members_as_percent_of_their_mean_size": 12.0}, "B2GP-PLYP-D3(BJ) against ωB97M-V": {"on_each_member's_sign": {"agree": 3, "disagree": 0}, "on_each_pair's_order": {"agree": 3, "disagree": 0}, "mean_difference": -0.0667, "mean_absolute_difference_as_percent_of_the_mean_size": 6.3, "mean_absolute_difference_in_changes_between_members_as_percent_of_their_mean_size": 4.0}, "CCSD(T) against ωB97M-V": {"on_each_member's_sign": {"agree": 3, "disagree": 0}, "on_each_pair's_order": {"agree": 3, "disagree": 0}, "mean_difference": 0.0, "mean_absolute_difference_as_percent_of_the_mean_size": 0.6, "mean_absolute_difference_in_changes_between_members_as_percent_of_their_mean_size": 8.0}}}, {"quantity": "the threshold at 0 K of dissociative ionisation, in eV", "methods_and_checks": ["A threshold is the least energy that an electron has to bring for the parts at rest, with no barrier or resonance calculated, and a negative one means that the step gives out energy. Single points in PySCF, in a triple-zeta basis with diffuse functions (quadruple zeta for CCSD(T)), on ωB97X-D3(BJ) structures, with a shared spin–orbit shift and, unless the value is vertical, zero-point energy. A member may never have been made. Each ion has the lowest form that any start reached. Other isomers weren't searched for, and may lie lower. The check that follows covers only the members that are marked as within it. On 16 measured thresholds of dissociative ionisation (of halomethanes, three hydrides and three carbonyls), ωB97M-V is off by a mean of 0.25 eV (2.1%), which passes the limit of 3% that was set beforehand, as do its trends."], "members": [{"member": "e⁻ + SiHClBr2 → SiHBr2⁺ + Cl + 2 e⁻ (X = H)", "ωB97M-V": 12.23, "PBE0-D3(BJ)": 12.22, "r²SCAN-D4": 12.24, "B2GP-PLYP-D3(BJ)": 12.13, "CCSD(T)": 12.22}, {"member": "e⁻ + SiFClBr2 → SiFBr2⁺ + Cl + 2 e⁻ (X = F)", "ωB97M-V": 12.58, "PBE0-D3(BJ)": 12.57, "r²SCAN-D4": 12.59, "B2GP-PLYP-D3(BJ)": 12.49, "CCSD(T)": 12.58}, {"member": "e⁻ + SiClBr2I → SiBr2I⁺ + Cl + 2 e⁻ (X = I)", "ωB97M-V": 11.91, "PBE0-D3(BJ)": 11.85, "r²SCAN-D4": 11.84, "B2GP-PLYP-D3(BJ)": 11.76, "CCSD(T)": 11.85}], "agreement": {"margin": 0.05, "all methods": {"on_each_member's_sign": {"agree": 3, "disagree": 0}, "on_each_pair's_order": {"agree": 3, "disagree": 0}}, "PBE0-D3(BJ) against ωB97M-V": {"on_each_member's_sign": {"agree": 3, "disagree": 0}, "on_each_pair's_order": {"agree": 3, "disagree": 0}, "mean_difference": -0.0267, "mean_absolute_difference_as_percent_of_the_mean_size": 0.2, "mean_absolute_difference_in_changes_between_members_as_percent_of_their_mean_size": 7.5}, "r²SCAN-D4 against ωB97M-V": {"on_each_member's_sign": {"agree": 3, "disagree": 0}, "on_each_pair's_order": {"agree": 3, "disagree": 0}, "mean_difference": -0.0167, "mean_absolute_difference_as_percent_of_the_mean_size": 0.2, "mean_absolute_difference_in_changes_between_members_as_percent_of_their_mean_size": 11.9}, "B2GP-PLYP-D3(BJ) against ωB97M-V": {"on_each_member's_sign": {"agree": 3, "disagree": 0}, "on_each_pair's_order": {"agree": 3, "disagree": 0}, "mean_difference": -0.113, "mean_absolute_difference_as_percent_of_the_mean_size": 0.9, "mean_absolute_difference_in_changes_between_members_as_percent_of_their_mean_size": 9.0}, "CCSD(T) against ωB97M-V": {"on_each_member's_sign": {"agree": 3, "disagree": 0}, "on_each_pair's_order": {"agree": 3, "disagree": 0}, "mean_difference": -0.0233, "mean_absolute_difference_as_percent_of_the_mean_size": 0.2, "mean_absolute_difference_in_changes_between_members_as_percent_of_their_mean_size": 9.0}}}, {"quantity": "the threshold at 0 K of dissociative attachment, with the electron on what remains, in eV", "methods_and_checks": ["A threshold is the least energy that an electron has to bring for the parts at rest, with no barrier or resonance calculated, and a negative one means that the step gives out energy. Single points in PySCF, in a triple-zeta basis with diffuse functions (quadruple zeta for CCSD(T)), on ωB97X-D3(BJ) structures, with a shared spin–orbit shift and, unless the value is vertical, zero-point energy. A member may never have been made. Each ion has the lowest form that any start reached. Other isomers weren't searched for, and may lie lower. Thresholds of attachment aren't checked against measurements."], "members": [{"member": "e⁻ + SiHClBr2 → SiHBr2⁻ + Cl (X = H)", "ωB97M-V": 2.03, "PBE0-D3(BJ)": 2.06, "r²SCAN-D4": 2.14, "B2GP-PLYP-D3(BJ)": 2.07, "CCSD(T)": 2.03}, {"member": "e⁻ + SiFClBr2 → SiFBr2⁻ + Cl (X = F)", "ωB97M-V": 1.66, "PBE0-D3(BJ)": 1.71, "r²SCAN-D4": 1.8, "B2GP-PLYP-D3(BJ)": 1.7, "CCSD(T)": 1.72}, {"member": "e⁻ + SiClBr2I → SiBr2I⁻ + Cl (X = I)", "ωB97M-V": 1.23, "PBE0-D3(BJ)": 1.27, "r²SCAN-D4": 1.32, "B2GP-PLYP-D3(BJ)": 1.26, "CCSD(T)": 1.24}], "agreement": {"margin": 0.05, "all methods": {"on_each_member's_sign": {"agree": 3, "disagree": 0}, "on_each_pair's_order": {"agree": 3, "disagree": 0}}, "PBE0-D3(BJ) against ωB97M-V": {"on_each_member's_sign": {"agree": 3, "disagree": 0}, "on_each_pair's_order": {"agree": 3, "disagree": 0}, "mean_difference": 0.04, "mean_absolute_difference_as_percent_of_the_mean_size": 2.4, "mean_absolute_difference_in_changes_between_members_as_percent_of_their_mean_size": 2.5}, "r²SCAN-D4 against ωB97M-V": {"on_each_member's_sign": {"agree": 3, "disagree": 0}, "on_each_pair's_order": {"agree": 3, "disagree": 0}, "mean_difference": 0.113, "mean_absolute_difference_as_percent_of_the_mean_size": 6.9, "mean_absolute_difference_in_changes_between_members_as_percent_of_their_mean_size": 6.3}, "B2GP-PLYP-D3(BJ) against ωB97M-V": {"on_each_member's_sign": {"agree": 3, "disagree": 0}, "on_each_pair's_order": {"agree": 3, "disagree": 0}, "mean_difference": 0.0367, "mean_absolute_difference_as_percent_of_the_mean_size": 2.2, "mean_absolute_difference_in_changes_between_members_as_percent_of_their_mean_size": 1.3}, "CCSD(T) against ωB97M-V": {"on_each_member's_sign": {"agree": 3, "disagree": 0}, "on_each_pair's_order": {"agree": 3, "disagree": 0}, "mean_difference": 0.0233, "mean_absolute_difference_as_percent_of_the_mean_size": 1.4, "mean_absolute_difference_in_changes_between_members_as_percent_of_their_mean_size": 7.5}}}]}